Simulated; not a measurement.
{"formula": "MgHf3Zr4N8", "space_group": "R-3m", "property": "Bader charges", "method": {"name": "r²SCAN, with Bader's analysis of the density", "program": "our DFT code", "known_error": "In our tests on over 100 crystals, our DFT code's and VASP's mean charges of an element differed by 0.01 e in the median, and by about 0.3 e at most, in perchlorates, where our DFT code's match a calculation with all the electrons."}, "notes": ["A Bader charge is not an oxidation state: in a salt it's usually smaller, and in an alloy it also counts how the atoms share the space.", "Our own script averages the atoms' charges, and gives any maximum of the density on a bond between two like atoms of a non-metal or metalloid to those atoms.", "Electrons between the atoms, as in an electride, count as an atom's unless the density has a maximum there.", "The values leave out spin–orbit coupling."], "values": {"mean_charges_e": {"Mg": 1.73, "Hf": 2.16, "Zr": 1.96, "N": -2.01}, "mean_basin_volumes_Å3": {"Mg": 4.7, "Hf": 10.8, "Zr": 11.6, "N": 13.0}}, "structure": {"cell": {"a": 6.406, "c": 15.786}, "sites": [["Mg", "3a", 0, 0, 0], ["Hf", "9e", 0.5, 0, 0], ["Zr", "3b", 0, 0, 0.5], ["Zr", "9d", 0.5, 0, 0.5], ["N", "6c", 0, 0, 0.2534], ["N", "18h", 0.167, 0.833, 0.5865]], "relaxed_in": "r²SCAN", "starting_structure": "a calculated one from the Alexandria database"}, "ground_state": {"method": "r²SCAN", "program": "our DFT code", "energy_above_hull_meV_per_atom": 36, "magnetic_order": "none"}, "run_times": {"this_property": ["Our DFT code, r²SCAN single point with Bader charges (16 atoms, 11×11×11 k-mesh): 30 s on 16 vCPUs (Intel Xeon)."]}}